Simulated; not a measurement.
{"formula": "Zn3Se2S", "space_group": "Cc", "property": "point defect", "of": {"defect": "interstitial Se"}, "method": {"name": "HSE06 supercell at one k-point, with the atoms held where r²SCAN left them after a search in PBEsol, and corrected for its size", "program": "VASP 6.6.1, with our DFT code for the band gap and the permittivities, and pydefect 0.10.1 for the correction"}, "notes": ["Each charge's spin was chosen at a k-point that splits degenerate levels, and in PBEsol unless another came close there, so a higher one may be the true one. Only its likeliest places were calculated, so a lower one may have been missed. Only the nearest neighbours are listed, so longer bonds may be left out.", "The remaining notes are on the crystal's structure and ground state.", "The gap in r²SCAN is typically 20 to 30% too narrow, by our tests."], "caution": "Some of these results are doubtful; see the notes after them.", "values": {"host_band_gap_eV": 2.67, "stable_charges": [2, 1, 0], "transition_levels": [{"charges": "+2/+1", "above_valence_band_eV": 0.27, "below_conduction_band_eV": 2.4}, {"charges": "+1/0", "above_valence_band_eV": 0.44, "below_conduction_band_eV": 2.23}]}, "structure": {"cell": {"a": 6.825, "b": 11.823, "c": 6.822, "beta": 109.44}, "sites": [["Zn", "4a", 0, 0.0775, 0], ["Zn", "4a", 0.0034, 0.2432, 0.513], ["Zn", "4a", 0.0186, 0.4165, 0.0135], ["Se", "4a", 0.3817, 0.084, 0.1335], ["Se", "4a", 0.3826, 0.2521, 0.6334], ["S", "4a", 0.3823, 0.4187, 0.1342]], "relaxed_in": "r²SCAN", "starting_structure": "a calculated one from the Alexandria database"}, "ground_state": {"method": "r²SCAN", "program": "our DFT code", "energy_above_hull_meV_per_atom": 5, "magnetic_order": "none"}, "notes_on_the_results": {"notes": ["Charges from +2 to −2 were calculated, in a supercell of 48 atoms whose images lie 10.4 Å apart. There, at one mean-value k-point, away from Γ, VASP relaxed 40 defect structures with PBEsol, and then, with r²SCAN, the best at each charge that the defect held. A relaxation stops, often at its first step in the second functional, once it is predicted to gain under 4 meV more in the first or 8 meV in the second, and that gain is counted. One that runs out of steps may have up to 50 meV left. The size correction (after Kumagai and Oba) uses a static permittivity of 9.2.", "VASP then ran HSE06 on eight of the defect's structures and on the perfect cell, with the atoms held. Those are the states that were stable in r²SCAN or might become so, and the hybrid hasn't tested any other charge. The valence-band top is the perfect cell's highest level, moved by r²SCAN's step from its k-point to the true top, and the gap of 2.7 eV is HSE06's by our DFT code.", "As the Fermi level rises through the gap, the defect's charge goes from +2 to +1, then 0. (+2/+1) lies 0.27 eV above the valence-band top and 2.40 eV below the conduction-band bottom. (+1/0) lies 0.44 eV above the valence-band top and 2.23 eV below the conduction-band bottom. No negative state was found to be stable in the gap (though the crossing (0/−2) lies only 0.12 eV inside the conduction band).", "Counting from the valence-band top, the study from r²SCAN's energies, in the same gap, has (+2/+1) at 0.12 eV; (+1/0) at 0.54 eV.", "At a charge of 0, it has 4 Zn at 2.40 to 2.44 Å, and one S atom has moved 4.2 Å away from it. At a charge of +1, with one unpaired electron and 63% of the atoms' spin on two S, it has 4 Zn at 2.39 to 2.44 Å, and one S atom has moved 4.4 Å away from it. At a charge of +2, it has 2 Se at 2.37 to 2.40 Å and 1 Zn at 2.40 Å, and one Zn atom has moved 1.3 Å away from it.", "Where this defect's charge is −1 or −2, an atom has left its site, or a carrier lies some way off, so the defect has no clear centre. The size correction's point charge is then put at whichever of several places, among the defect's parts, makes the correction largest. One point charge describes so extended a defect only roughly, so those energies and their levels are less sure.", "That near the valence-band top, and at so high a charge, (+2/+1) may not lie in the gap at all, given the error of the correction for the cell's size. At charges of +2, 0 and −2, eleven of the structures began with this Se exchanged with a nearby S. Low-lying results were relaxed at neighbouring charges too. The promising ones were relaxed with r²SCAN too, and were to count only where they lay over 0.05 eV below the best other structure. In VASP's runs with r²SCAN, those led to a lower structure than the rest of the search did, by 0.18 eV at +1, 0.21 eV at 0 and 0.64 eV at −2. At +2, +1 and 0 the hybrid was run both on the best of those structures and on the best other one, and took the lower by its own energies. At +1, 0 and −2 this Se has taken the place of one S, and lies 0.03 to 0.33 Å from that site. So the defect is there really Se on S's site, with an interstitial S 3.10 to 4.46 Å away. At +1 that S has 1 S at 1.99 Å and 2 Zn at 2.31 to 2.39 Å. At 0 that S is bonded to one of the host's S, at 2.08 Å. No barrier between the forms was calculated, so a higher one may persist, with other levels. Not every stable charge has that form, and a level between two forms holds only in equilibrium, since the atoms have to change places. At −1 a structure with this Se on S's site and one with it as an ordinary interstitial are about equally low, so which of them the defect takes is uncertain. The distortions that might trap a carrier at −2 were sought only on the Se and the atoms nearest it, which needn't include the displaced S. Once this Se has the site of one S, and that atom lies about 4.5 Å away or more, the two are taken as separate defects, and aren't counted here. Those may together cost less.", "The charge +1 is stable by only 0.08 eV, which is within this method's error, so it may not be stable at all. HSE06 often makes so wide a gap too narrow, by a few tenths of an eV or, in the widest, by over 2 eV, so levels may lie further from one edge or both than is given, and one just inside the true gap may be missed."], "on_the_method": {"known_error": "This sort of defect wasn't checked systematically, but donors' levels deeper than 0.1 eV were 0.3 eV from measured ones on average, and anion vacancies' 0.5 eV."}}, "run_times": {"this_property": ["Our DFT code, r²SCAN single point (12 atoms, 36 k-points): 8 s on 4 vCPUs (AMD EPYC 9R45).", "Our DFT code, HSE06 single point with band energies (12 atoms, 36 k-points, bands at 1 k-point): 87 s on 16 vCPUs (AMD EPYC).", "Our DFT code, r²SCAN single point with band energies (12 atoms, 80 k-points, bands at 4 k-points): 19 s on 4 vCPUs (Intel Xeon).", "Our DFT code, r²SCAN DFPT Γ-point phonons, permittivity and Born charges with their ground state (12 atoms, 4×4×4 k-mesh, 6×6×6 k-mesh for the density and further k-points of its own for the field's response): 2.6 min on 16 vCPUs (AMD EPYC).", "pydefect, finite-size charge corrections, 49 runs: 2 to 4 s each on 4 vCPUs, summing to 2.2 min.", "Its runs, timed or not, include those on the perfect crystal, and the semilocal search for the defect's structures."]}}